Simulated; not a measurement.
{"formula": "Ag2ZrCl6", "space_group": "R-3", "property": "spin–orbit splittings at the band edges", "method": {"name": "r²SCAN with spin–orbit coupling", "program": "dft", "known_error": "In our tests on 11 semiconductors with no atom heavier than tellurium, r²SCAN's split-off energies were typically 5% under the measured ones (in Carrier and Wei, arXiv:cond-mat/0403409), while its gaps are usually too narrow, and its spin splittings have had only one test against measurement (Sakano et al., arXiv:1205.3005)."}, "notes": ["The bands, and so the gap, were made self-consistent with spin–orbit coupling, with no atom moved.", "The crystal has an inversion, which with time reversal keeps every level twofold, so no band's spins are split.", "Coordinates of k are in the reciprocal axes of the conventional cell.", "The remaining notes are on the crystal's structure and ground state.", "r²SCAN+rVV10 puts Cu's and Ag's filled d levels too high, so such a compound's gap is typically 1 to 2 eV too narrow, and can close."], "caution": "The crystal's structure or ground state is in some doubt; see the notes after the results.", "values": {"r²SCAN_gap_without_the_coupling_eV": 2.94, "r²SCAN_gap_with_the_coupling_eV": 2.9, "valence_top_at": "near k = (0, 0, 0.5)", "conduction_bottom_at": "zone-boundary point k = (0.5, 0, 0.5)", "valence_spin_splitting_meV": 0, "valence_spin_splitting_coefficient_α_eV_Å": 0, "conduction_spin_splitting_meV": 0, "conduction_spin_splitting_coefficient_α_eV_Å": 0}, "structure": {"cell": {"a": 6.569, "c": 17.444}, "sites": [["Ag", "6c", 0, 0, 0.2099], ["Zr", "3a", 0, 0, 0], ["Cl", "18f", 0.0419, 0.326, 0.0822]], "relaxed_in": "r²SCAN+rVV10", "starting_structure": "a calculated one, made by putting other elements into a structure from the Materials Project or the Crystallography Open Database and relaxing it with the learned potential PET-OMat"}, "ground_state": {"method": "r²SCAN+rVV10", "program": "dft", "energy_above_hull_meV_per_atom": 0, "magnetic_order": "none"}, "notes_on_the_results": {"notes": ["Without the coupling, neither edge is a threefold level that lies clear of the other bands, so no split-off energy is given.", "The remaining notes are on the crystal's structure and ground state.", "The crystal's relaxation moved far from the starting structure.", "The crystal's strongest bonds, judged by their lengths, formed layers before its relaxation, and now form a three-dimensional network."]}, "run_times": {"this_property": ["r²SCAN single point, 2 runs (9 atoms): 8 s (50 k-points) and 19 s (6×6×6 k-mesh) on 4 vCPUs (Intel Xeon).", "r²SCAN single point with band energies, 3 runs (9 atoms, 50 k-points): from 9 s (bands at 15 k-points) to 26 s (bands at 69 k-points) on 4 vCPUs (Intel Xeon), summing to 50 s.", "r²SCAN+SOC single point with band energies (9 atoms, 50 k-points, with a search for the band edges over many further k-points): 7 s on 16 vCPUs (AMD EPYC).", "Together these used 7.0 vCPU-minutes."]}}